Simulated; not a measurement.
{"formula": "Na2Ni(SO4)2·4H2O", "space_group": "P2_1/c", "property": "orbital make-up of the electronic states", "method": {"name": "r²SCAN+U (U = 2.4 eV on Ni), with Löwdin's projections of the states", "program": "our DFT code", "known_error": "In our tests on eleven compounds of Cr to Ni, VASP's U, which acts on other orbitals than our DFT code's, gave the d states 1 to 9 points more of the valence edge, in one made the lowest empty state another band's, and moved the d states' centre up by up to 0.4 eV and the anion's p down by up to 0.6 in the five where those were compared, while another choice of orbitals often changes a share by 10 to 60% of itself."}, "notes": ["Our DFT code projects the states on free atoms' orbitals, made orthogonal by Löwdin's method, and our own script averages over energy, so counts and shares are approximate.", "A shell's centre is the mean energy of the middle 80% of its filled states, over all its element's atoms, and its marks are the means around their 10% and 90% points. Its count includes its share of the bonds, so a formally empty shell has one too.", "What a shell has below the lowest energy that is counted, as in the 2s bands of N, O and F, is left out, so its count can be short.", "Energies are from the valence-band top, and states are counted down to −12 eV. A shell may have gaps between its marks, so its centre is a mean and needn't be a level. Weight in a distant band can pull a mark far out, and the centre too.", "The U lowers the filled states of the shell that it acts on and raises the empty ones, so these figures depend on its size.", "The shares of the highest filled and the lowest empty state are means over any states that are degenerate with them. Those within 0.3 eV can differ, since a flatter band nearby can outweigh that state.", "The rest of the states lies in shells that aren't named, such as most elements' outer s, or in no orbital, as between the atoms. Most metals' empty p shells aren't projected on, so their neighbours' counts and shares take in part of that weight.", "The remaining notes are on the crystal's structure and ground state.", "In our tests on oxides of divalent Mn or Ni, the gap in r²SCAN with a U was mostly too narrow, by up to 1.8 eV.", "r²SCAN+U can choose the wrong magnetic order, or give one to a crystal that really has none."], "caution": "The crystal's structure or ground state is in some doubt; see the notes after the results.", "values": {"filled_shells": {"Ni 3d": {"electrons_per_atom": 8.2, "centre_eV": -2.0, "lower_mark_eV": -4.8, "upper_mark_eV": -0.6}, "H 1s": {"electrons_per_atom": 0.4, "centre_eV": -7.13, "lower_mark_eV": -8.4, "upper_mark_eV": -4.3}, "S 3p": {"electrons_per_atom": 1.2, "centre_eV": -5.94, "lower_mark_eV": -6.7, "upper_mark_eV": -3.8}, "O 2p": {"electrons_per_atom": 5.0, "centre_eV": -3.23, "lower_mark_eV": -7.2, "upper_mark_eV": -0.4}}, "shares_within_0.3_eV_of_the_valence_band_top_percent": {"O 2p": 84, "Ni 3d": 15, "the rest": 1}, "shares_within_0.3_eV_of_the_conduction_band_bottom_percent": {"Ni 3d": 86, "O 2p": 9, "S 3p": 1, "the rest": 4}, "shares_of_the_highest_filled_state_percent": {"O 2p": 84, "Ni 3d": 14, "the rest": 1}, "shares_of_the_lowest_empty_state_percent": {"Ni 3d": 86, "O 2p": 8, "S 3p": 1, "the rest": 4}, "other_spins_edge_below_the_valence_band_top_eV": 0.07, "other_spins_edge_above_the_conduction_band_bottom_eV": 0.94, "top_and_bottom_have_opposite_spins": true}, "structure": {"cell": {"a": 5.468, "b": 8.162, "c": 11.006, "beta": 99.78}, "sites": [["Na", "4e", 0.1215, 0.0726, 0.3637], ["Ni", "2a", 0, 0, 0], ["H", "4e", 0.2361, 0.7249, 0.0122], ["H", "4e", 0.2208, 0.6364, 0.3432], ["H", "4e", 0.2308, 0.0551, 0.8202], ["H", "4e", 0.3233, 0.6925, 0.637], ["S", "4e", 0.3771, 0.2146, 0.6365], ["O", "4e", 0.1211, 0.5354, 0.336], ["O", "4e", 0.1736, 0.7126, 0.5764], ["O", "4e", 0.2113, 0.0846, 0.5796], ["O", "4e", 0.3207, 0.1272, 0.0718], ["O", "4e", 0.3571, 0.2314, 0.7696], ["O", "4e", 0.3589, 0.6737, 0.87]], "relaxed_in": "r²SCAN+U (U = 2.4 eV on Ni)", "starting_structure": "a measured one from the Crystallography Open Database"}, "ground_state": {"method": "r²SCAN+U", "program": "our DFT code", "energy_above_hull_meV_per_atom": 0, "magnetic_order": "ferromagnetic", "kind_of_order_is_decided_in_this_method": false}, "notes_on_the_results": {"notes": ["The remaining notes are on the crystal's structure and ground state.", "The magnetic order is undecided, since the lowest states are too close to rank with confidence."]}, "run_times": {"this_property": ["Our DFT code, r²SCAN+U single point with density of states (50 atoms, 45 k-points, 385-point k-mesh for the density of states, spin-polarised): 3.1 min on 16 vCPUs (AMD EPYC)."]}}